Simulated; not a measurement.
{"title": "A matched pair for the selective deposition of Ru: Ru(tmm)(CO)₃, with SiMe₃(NMe₂) as the inhibitor, on Ru(0001) and on Al₂O₃", "precursor": "Ru(tmm)(CO)₃ [tricarbonyl(trimethylenemethane)ruthenium]", "inhibitor": "SiMe₃(NMe₂) [(dimethylamino)trimethylsilane]", "co-reactant": "H₂ [hydrogen]", "series": ["Selective deposition: each precursor, after SiMe₃(NMe₂) [(dimethylamino)trimethylsilane], on two surfaces. The first is bare Ru(0001), and the second is amorphous Al₂O₃ with 7.2 OH per nm²", "Selective deposition: Ru(tmm)(CO)₃ [tricarbonyl(trimethylenemethane)ruthenium], after each inhibitor, on two surfaces. The first is bare Ru(0001), and the second is amorphous Al₂O₃ with 7.2 OH per nm²", "Selective deposition: Ru(tmm)(CO)₃ [tricarbonyl(trimethylenemethane)ruthenium], after SiMe₃(NMe₂) [(dimethylamino)trimethylsilane], on two surfaces. The first is bare Ru(0001), and the second is each member in turn"], "method": "Plane-wave PAW DFT, on periodic slabs. Learned potentials quenched any glass and proposed the poses and paths, and r²SCAN+rVV10 refined the lowest, so it gives the structures, bond lengths and charges. The other functionals' energies are single points on those structures, with hybrids only where the slab has a gap. A lower pose or path may exist, and only a few sorts of first reaction were searched. On a layer those were up to three sorts at what is left of the surface, and one attack on the inhibitor.", "known_errors": "Such calculations failed our test of whether they predict a measured selectivity. A kinetic rule, which we fixed beforehand, turned their energies into a call of growth on one surface, on the other, or with no selectivity. It was right for 22 of 50 published cases (44%), where always saying “no selectivity” is right for 25. Of the 25 selective cases it got 6 and had 3 backwards, and it called 9 of the other 25 selective. Where all the functionals agreed it was right for 19 of 38. On 24 further cases it got 11, as does that same guess. This tests the slabs, the energies and that rule together, and says nothing of any one energy's accuracy. The simpler comparisons of rates that are given here weren't tested themselves, and neither they nor the methods' agreement should be read as a forecast of whether or where a film grows. Each surface is one small, ideal patch, which is taken to stay as it is. A rate is that of the most reactive site that was found, however scarce, so a face with few such sites can seem as reactive as one with many. Steps, grain boundaries, dirt, later reactions, the precursor's decomposition in the gas and the growth of nuclei are left out, so a ratio of first steps' rates isn't a film's selectivity. This method's transition states missed our check against measurements: r²SCAN+rVV10 put 18 of 19, mostly of small molecules on silicon and metals, lower against the gas than experiments do, and was off by 0.38 eV on average (76% of their mean size, or 3.7 decades in a rate at 250 °C), and rev-vdW-DF2 by 0.30 eV (59%). A second check judged r²SCAN+rVV10's mean errors by pass marks that we fixed beforehand. Its measurements are mostly of small molecules, and its desorptions mostly of weakly bound ones, near 200 K. The 55 free-energy barriers to desorption from metals were 22% off, mostly too high, which passes, but is no better than guessing one value for all (rev-vdW-DF2 was 30% off, mostly too low, and misses). Without Au and Ag r²SCAN+rVV10's error is 32%, which would miss. The 31 on bare oxides and graphite were 18% off, which passes (rev-vdW-DF2 was 29% off, and misses). The 20 prefactors of desorption were 1.5 decades off, mostly too high, which only just passes, but is no better than guessing one value for all. The 16 free-energy barriers to a first reaction on metals were 26% off, mostly too low, which misses (rev-vdW-DF2 was 26% off, mostly too low, and misses). The 14 free-energy barriers to a layer's decomposition on metals were 51% off, mostly too high, which misses, and is no better than guessing one value for all (rev-vdW-DF2 was 50% off, and misses). The worst was four times too high, in a perfect layer that left its fragments no free site, and 3 more layers gave no value. The 10 chances that a precursor reacts at a collision were 4.2 decades off, too high in 8, which misses, and is no better than guessing one value for all (rev-vdW-DF2 was 4.0 decades off, too high in 8, and misses). About half of those references are our estimates from the dose that saturates a face, whereas the calculation is for its best site. The 12 chances that H₂ or CH₄ reacts at a collision with a metal were 1.6 decades off, too high in 12, which passes (rev-vdW-DF2 was 1.0 decades off, too high in 10, and passes). The 43 full layers' densities were 27% off, which misses. On metals the outcome was right for 42 of 43 molecules that react on heating, and 18 of 27 that leave whole, which misses. Another 5 of its slowest cases hadn't ended. No rate was checked for a precursor of Mo, Ru or Hf, on a native oxide, or for any precursor on a layer. The Al₂O₃ slab isn't in its lowest form. The values here count from the slab as it was prepared, unless they say otherwise.", "definitions": "Energies are electronic ones, in eV, with no zero-point term. A binding energy, a top and a reaction energy count from the surface and the molecule apart, and are negative where they lie lower. A reaction's top is its highest saddle, or what stands in for one, and its products may lie higher still. Its barrier is that top above the whole molecule's bound state, as it's given. No barrier was searched between that state and the gas or a path's start, so the desorption barrier is taken as the binding's size. A reaction's values are those of the site where its path was followed, and its product may lie lower at another. A table of the fastest reaction's rates takes each method's own fastest at each temperature. But on a layer each reaction's way in from the gas was followed too, and gives the top where it's the harder step. A layer's loss counts from the intact layer, with any co-reactant apart. It's that of one of the better-held molecules, so a weaker one may go sooner, and the last ones later. A method that has no value for it is given r²SCAN+rVV10's in the fates. Those and the uptakes are a freshly dosed layer's, before any co-reactant. A star marks what is bound to the surface, and ·H a molecule or ligand that has taken up a hydrogen.", "rates": {"about": "Rates are by transition-state theory, from each named method's energies on r²SCAN+rVV10's structures, with a value for each temperature. The spread is the range of the methods' logarithms. rev-vdW-DF2 and optB88-vdW are close kin, so their agreement shows little. Gases are ideal, with their translation, rigid rotation, symmetry number and spin. Calculated vibrations are r²SCAN+rVV10's harmonic ones, of the whole molecule and of the surface's light atoms that it engages. A small imaginary one counts as real, and any under 50 cm⁻¹ is raised to that. Vibrations from the clean face are r²SCAN+rVV10's harmonic ones for the same sort of state without the inhibitor, so they leave out any entropy that crowding takes. Estimated vibrations come from a rule of ours, which turns a gas's rigid motions into soft vibrations and is fitted to calculated ones, so their prefactors are only typical ones. On 919 calculated states, most of them outside that fit, it misses the free energy's thermal part by 12% on average (about 13-fold in a rate at 280 °C), and by far more with bulky ligands, so it's shifted to match a like calculated state where there is one. For a bulky precursor that is bonded or reacting on an insulator's layer, that shift instead comes from fits of ours to how tightly its structure is held, made on about 4,000 calculated states. With each face left out in turn, they miss those states' thermal part by 5% on average (about threefold in a rate at 250 °C). They're less sure in the most crowded states, and at a top that is no saddle. On a conductor's layer the same fits are used, and are less sure, since they were made on insulators. They're corrected there by half of their mean miss on the clean face, for that precursor or else for others. Every site is taken to cover 0.2 nm², to match the calculated one, to ignore its neighbours and to trap each molecule that strikes it while it's empty. Desorption follows from that by detailed balance. “At once” marks a constant over kT/h, about 10¹³ s⁻¹, where this theory fails and no spread is given. A reaction's rate is how fast an unreacted site is converted for good, if that were its only reaction. A product can fall back until its by-product leaves, or until a further step uses it up, which is assumed to take a second. Only the time that a site spends unreacted is counted, unless a reaction's note says otherwise, so a rate can exceed that step's. A layer's group that leaves as a molecule counts as lost only once it's in the gas. An H atom that splits off an arriving molecule on a metal is assumed not to return. The rate includes the wait for a molecule, so it can't exceed the collisions, and methods that all reach that limit may still differ on the barrier. Tunnelling, other conformers and a weakly bound molecule's free gliding are left out, so the spread isn't the whole error. These are single steps on an ideal face, and not rates of growth.", "celsius": [150, 250, 350], "pressures_Pa": {"precursor": 10, "inhibitor": 100, "co-reactant": 100}}, "surfaces": {"Ru(0001)": {"is": "bare Ru(0001)", "work_function_eV": {"r²SCAN+rVV10": 5.15}}, "Al₂O₃": {"is": "amorphous Al₂O₃ with 7.2 OH per nm²", "note": "This is one patch of 1.1 nm² of one glass, whose sites differ from each other and from other patches'.", "slab's_band_edges_from_the_vacuum_eV": {"r²SCAN+rVV10": {"highest_filled": -6.72, "lowest_empty": -2.14}, "HSE06-D3(BJ)": {"lowest_empty": -1.92}}}}, "precursor_on_the_clean_surfaces": {"Ru(0001)": {"cell": "1.01 nm², 64 atoms before the gas, 3×3 k-points and 540 eV", "doubts": ["Some of these results are doubtful; see the notes after them."], "whole_molecule": {"held_by": "10 bonds between its C and the face's Ru, 3 bonds between its Ru and the face's Ru and 1 bond between its O and the face's Ru", "shortest_distances_Å": {"its C to the face's Ru": 2.0, "its Ru to the face's Ru": 2.66, "its O to the face's Ru": 2.19}, "its_most_stretched_bond": "Ru–C, by 61%", "bader_charge_of_the_bound_molecule_e": -1.39, "binding_energy_eV": {"r²SCAN+rVV10": -4.17, "rev-vdW-DF2": -3.54, "optB88-vdW": -3.2, "spread": "0.97 eV (23%)"}, "vibrations": "calculated", "desorption": {"log10_prefactor_per_second_at_250_C": 18.9, "log10_rate_constant_per_second": {"r²SCAN+rVV10": [-32.3, -22.5, -15.8], "rev-vdW-DF2": [-24.7, -16.3, -10.7], "optB88-vdW": [-20.7, -13.1, -8.0], "spread": [11.6, 9.4, 7.8]}}}, "fastest_reaction_by_r²SCAN+rVV10_at_250_C": {"equation": "Ru(tmm)(CO)₃ → C₇H₅O₃Ru* + H*, by C–H scission", "doubts": ["Its top is the highest structure on the lowest way through all that DFT's search calculated, and may be no true saddle.", "Some of these results are doubtful; see the notes after them."], "sort": "scission of one of its C–H bonds", "lengths_at_its_top_Å": {"C–H, parting": 1.57}, "bader_charge_of_the_gas's_atoms_at_its_end_e": -1.74, "vibrations": "calculated", "log10_prefactor_per_second_at_250_C": 13.1, "notes_on_the_results": {"doubts": ["An approximate top stands in for its transition state, so its rate is rough."]}}, "other_reactions": [{"equation": "Ru(tmm)(CO)₃ → Ru(tmm)(CO)₂* + CO*", "doubts": ["Some of these results are doubtful; see the notes after them."], "notes_on_the_results": {"doubts": ["At 250 °C its product mostly falls back.", "Its top has no imaginary vibration among the atoms that were moved, so it's very flat, or needs more of the face to move.", "Its reaction energy is that of a lower form of the product, to which no way was calculated."]}}], "notes_on_the_results": {"doubts": ["The bound molecule has a bond far longer than in the gas (Ru–C, by 61%), so it's only loosely called whole. Its binding, and the barriers that count from it, are those of a molecule that has already opened or partly come apart."]}}, "Al₂O₃": {"cell": "1.11 nm², 111 atoms before the gas, 1×1 k-points and 540 eV", "whole_molecule": {"held_by": "1 bond between its O and the face's Al", "shortest_distances_Å": {"its O to the face's Al": 2.36}, "bader_charge_of_the_bound_molecule_e": 0.01, "binding_energy_eV": {"r²SCAN+rVV10": -0.78, "rev-vdW-DF2": -0.67, "optB88-vdW": -0.9, "HSE06-D3(BJ)": -0.84, "ωB97M-V": -0.81, "spread": "0.23 eV (29%)"}, "vibrations": "calculated", "desorption": {"log10_prefactor_per_second_at_250_C": 17.4, "log10_rate_constant_per_second": {"r²SCAN+rVV10": [9.4, 11.0, 12.0], "rev-vdW-DF2": [10.7, 12.0, 12.9], "optB88-vdW": [8.0, 9.8, 11.0], "HSE06-D3(BJ)": [8.8, 10.4, 11.5], "ωB97M-V": [9.1, 10.7, 11.8], "spread": [2.7, 2.2, 1.9]}}}, "fastest_reaction_by_r²SCAN+rVV10_at_250_C": {"equation": "O–H* + Ru(tmm)(CO)₃ → O–Ru(CO)₃(tmm·H)* (one of its paths)", "sort": "addition of the face's O–H to its tmm ligand and its Ru", "lengths_at_its_top_Å": {"O–H, parting": 1.19, "H–C, forming": 1.5, "Ru–O, forming": 2.18}, "bader_charge_of_the_gas's_atoms_at_its_end_e": 0.59, "vibrations": "calculated", "log10_prefactor_per_second_at_250_C": 11.8, "notes_on_the_results": {"doubts": ["A neighbouring proton served, and at the path's end its group hasn't got the reacting group's own in return."]}}, "other_reactions": [{"equation": "O–H* + Ru(tmm)(CO)₃ → O–Ru(CO)₃(tmm·H)* (one of its paths)", "doubts": ["Some of these results are doubtful; see the notes after them."], "notes_on_the_results": {"doubts": ["At 250 °C its product mostly falls back.", "A path with a saddle 0.27 eV lower was passed over, for its poorer product or its other stages.", "Its reaction energy is that of a lower form of the product, to which no way was calculated."]}}, {"equation": "Ru(tmm)(CO)₃ → Ru(tmm)(CO)₂* + CO", "r²SCAN+rVV10": {"reaction_energy_with_the_by_product_in_the_gas_eV": 0.58}, "notes_on_the_results": {"doubts": ["A path with a saddle 0.58 eV lower was passed over, for its poorer product or its other stages."]}}]}}, "inhibitor_on_the_clean_surfaces": {"Ru(0001)": {"cell": "1.01 nm², 64 atoms before the gas, 3×3 k-points and 510 eV", "whole_molecule": {"held_by": "1 bond between its N and the face's Ru", "shortest_distances_Å": {"its N to the face's Ru": 2.35}, "its_most_stretched_bond": "Si–N, by 5%", "bader_charge_of_the_bound_molecule_e": 0.03, "binding_energy_eV": {"r²SCAN+rVV10": -1.45, "rev-vdW-DF2": -1.1, "optB88-vdW": -1.15, "spread": "0.35 eV (24%)"}, "vibrations": "calculated", "desorption": {"log10_prefactor_per_second_at_250_C": 18.7, "log10_rate_constant_per_second": {"r²SCAN+rVV10": [1.7, 5.0, 7.2], "rev-vdW-DF2": [5.9, 8.4, 10.0], "optB88-vdW": [5.3, 7.9, 9.6], "spread": [4.2, 3.4, 2.8]}}}, "fastest_reaction_by_r²SCAN+rVV10_at_250_C": {"equation": "SiMe₃(NMe₂) → C₅H₁₄NSi* + H*, by C–H scission", "doubts": ["Some of these results are doubtful; see the notes after them."], "sort": "scission of one of its C–H bonds", "lengths_at_its_top_Å": {"C–H, parting": 1.45}, "bader_charge_of_the_gas's_atoms_at_its_end_e": -0.6, "reaction_energy_eV": {"r²SCAN+rVV10": -2.25, "rev-vdW-DF2": -1.81, "optB88-vdW": -1.68, "spread": "0.57 eV (25%)"}, "vibrations": "calculated", "log10_prefactor_per_second_at_250_C": 12.0, "notes_on_the_results": {"doubts": ["Its reaction energy is that of a lower form of the product, to which no way was calculated."]}}, "other_reactions": [{"equation": "SiMe₃(NMe₂) → SiMe₃* + NMe₂*", "doubts": ["Some of these results are doubtful; see the notes after them."], "r²SCAN+rVV10": {"reaction_energy_eV": -2.14}, "notes_on_the_results": {"doubts": ["No path was found.", "On its path the molecule comes near its periodic image, so the values include that contact.", "Its reaction energy is that of a lower form of the product, to which no way was calculated."]}}]}, "Al₂O₃": {"cell": "1.11 nm², 111 atoms before the gas, 1×1 k-points and 540 eV", "whole_molecule": {"held_by": "1 bond between its N and the face's Al", "shortest_distances_Å": {"its N to the face's Al": 2.11}, "its_most_stretched_bond": "Si–N, by 6%", "bader_charge_of_the_bound_molecule_e": 0.01, "binding_energy_eV": {"r²SCAN+rVV10": -1.18, "rev-vdW-DF2": -1.04, "optB88-vdW": -1.27, "HSE06-D3(BJ)": -1.15, "ωB97M-V": -1.3, "spread": "0.26 eV (22%)"}, "vibrations": "calculated", "desorption": {"log10_prefactor_per_second_at_250_C": 20.1, "log10_rate_constant_per_second": {"r²SCAN+rVV10": [7.9, 10.2, 11.8], "rev-vdW-DF2": [9.6, 11.6, 12.9], "optB88-vdW": [6.8, 9.4, 11.1], "HSE06-D3(BJ)": [8.2, 10.5, 12.0], "ωB97M-V": [6.4, 9.1, 10.8], "spread": [3.2, 2.5, 2.1]}}}, "fastest_reaction_by_r²SCAN+rVV10_at_250_C": {"equation": "O–H* + SiMe₃(NMe₂) → O–SiMe₃* + HNMe₂", "doubts": ["Some of these results are doubtful; see the notes after them."], "sort": "exchange of its NMe₂ with the face's O–H", "lengths_at_its_top_Å": {"O–H, parting": 1.99, "H–N, forming": 1.04, "Si–O, forming": 2.71}, "reaction_energy_with_the_by_product_in_the_gas_eV": {"r²SCAN+rVV10": -1.04, "rev-vdW-DF2": -0.95, "optB88-vdW": -1.1, "HSE06-D3(BJ)": -1.12, "ωB97M-V": -1.07, "spread": "0.17 eV (16%)"}, "desorption_barrier_of_the_by_product_eV": {"r²SCAN+rVV10": 0.86, "rev-vdW-DF2": 0.82, "optB88-vdW": 0.94, "HSE06-D3(BJ)": 0.86, "ωB97M-V": 0.81, "spread": "0.13 eV (15%)"}, "vibrations": "calculated", "log10_prefactor_per_second_at_250_C": 13.1, "notes_on_the_results": {"doubts": ["Its saddle is very loose, or another motion's."]}}, "other_reactions": [{"equation": "SiMe₃(NMe₂) → SiMe₃* + NMe₂*", "r²SCAN+rVV10": {"reaction_energy_eV": 0.02}, "notes_on_the_results": {"doubts": ["At 250 °C its product mostly falls back."]}}]}}, "inhibitor_layers": {"Ru(0001)": {"form": "a layer of SiC₅H₁₄N from SiMe₃(NMe₂), held by C–Ru and N–Ru bonds (SiMe₃(NMe₂) → SiC₅H₁₄N* + ½ H₂)", "molecules_in_the_cell": 3, "molecules_per_nm2": 1.9, "height_Å": 5.4, "bonds_to_the_face": {"C–Ru": {"for_each_molecule": 3.0, "mean_Å": 2.33}, "N–Ru": {"for_each_molecule": 1.0, "mean_Å": 2.34}}, "share_of_the_face_hidden_from_above": 0.8, "widest_opening_from_above_Å": 1.8, "energy_of_adding_the_first_eV": {"r²SCAN+rVV10": -1.65, "rev-vdW-DF2": -1.35, "optB88-vdW": -1.29, "spread": "0.36 eV (22%)"}, "loss_by_heat": {"equation": "C₅H₁₄NSi* → CH₂* + C₄H₁₂NSi*", "doubts": ["Only the scission of one of each molecule's Si–C bonds was searched. Its other bonds may part far sooner.", "Some of these results are doubtful; see the notes after them."], "reaction_energy_eV": {"r²SCAN+rVV10": -0.73, "rev-vdW-DF2": -0.68, "optB88-vdW": -0.59, "spread": "0.14 eV (19%)"}, "vibrations": "calculated and estimated", "log10_rate_of_crossing_its_top_per_molecule_per_second": {"r²SCAN+rVV10": [10.1, 11.0], "rev-vdW-DF2": [10.3, 10.8, 11.1], "optB88-vdW": [9.4, 10.1, 10.5]}, "notes_on_the_results": {"doubts": ["By r²SCAN+rVV10 at 250 °C its product mostly falls back, so its rate of crossing is an upper limit on its decomposing by this path.", "Another proposed path, which might be lower, came to nothing in DFT.", "In C₅H₁₄NSi* → CH₂* + C₄H₁₂NSi* nothing was followed to the gas. Its products were reached by no joined path, and may still lie far above their lowest places. So the molecule may decompose nearly as fast as it crosses that top.", "Its reaction energy is that of a lower form of the product, to which no way was calculated."]}}, "loss_by_H₂": {"equation": "C₅H₁₄NSi* + H₂ → SiMe₃(NMe₂) + H*", "doubts": ["Some of these results are doubtful; see the notes after them."], "reaction_energy_with_the_by_product_in_the_gas_eV": {"r²SCAN+rVV10": 0.61, "rev-vdW-DF2": 0.45, "optB88-vdW": 0.54, "spread": "0.16 eV (26%)"}, "vibrations": "calculated", "log10_rate_per_molecule_per_second": {"r²SCAN+rVV10": [-1.6, 2.5, 4.5], "rev-vdW-DF2": [1.6, 3.6, 3.9], "optB88-vdW": [2.0, 3.4, 3.5], "spread": [3.6, 1.1, 1.0]}, "notes_on_the_results": {"doubts": ["Its path passes through a minimum at -1.14 eV in r²SCAN+rVV10, and its rate includes the wait there, with another state's vibrations standing in for that minimum's.", "This is of H₂'s binding. The face has rearranged under the bound molecule, in that 2 of its Ru–C and 1 of its Ru–H bonds parted. The binding includes that, and no barrier to it was searched for.", "This is of H₂'s binding. The bound molecule has a bond far longer than in the gas (H–H, by 31%), so it's only loosely called whole.", "The layer is crowded, in that its weakest molecule gains 0.4 eV less than a lone one in r²SCAN+rVV10. Any one molecule's loss can relieve that, so a fast loss may only thin the layer."]}}}, "Al₂O₃": {"form": "a layer of SiC₃H₉ from SiMe₃(NMe₂), held by Si–O bonds, in place of some of the face's H (SiMe₃(NMe₂) + H* → SiC₃H₉* + C₂H₇N)", "molecules_in_the_cell": 3, "molecules_per_nm2": 2.7, "height_Å": 3.8, "bonds_to_the_face": {"Si–O": {"for_each_molecule": 1.0, "mean_Å": 1.63}}, "share_of_the_face_hidden_from_above": 0.8, "widest_opening_from_above_Å": 3.7, "widest_opening_with_one_missing_Å": 4.5, "face's_protons_left_in_the_cell": {"O–H": 5}, "energy_of_adding_the_first_eV": {"r²SCAN+rVV10": -1.11, "rev-vdW-DF2": -0.98, "optB88-vdW": -1.13, "HSE06-D3(BJ)": -1.21, "ωB97M-V": -1.12, "spread": "0.23 eV (21%)"}, "loss_by_heat": {"equation": "C₃H₉OSi* + H* → C₃H₁₀OSi", "note": "In r²SCAN+rVV10 its top is crossed far faster than this, and the rate is set by the escape of what leaves.", "reaction_energy_with_the_by_product_adsorbed_eV": {"r²SCAN+rVV10": 0.43, "rev-vdW-DF2": 0.39, "optB88-vdW": 0.38, "HSE06-D3(BJ)": 0.45, "ωB97M-V": 0.38, "spread": "0.07 eV (16%)"}, "reaction_energy_with_the_by_product_in_the_gas_eV": {"r²SCAN+rVV10": 1.61, "rev-vdW-DF2": 1.56, "optB88-vdW": 1.82, "HSE06-D3(BJ)": 1.65, "ωB97M-V": 1.65, "spread": "0.26 eV (16%)"}, "vibrations": "calculated", "log10_rate_per_molecule_per_second": {"r²SCAN+rVV10": [0.8, 4.3, 6.6], "rev-vdW-DF2": [1.3, 4.7, 7.0], "optB88-vdW": [-1.7, 2.3, 5.0], "HSE06-D3(BJ)": [0.3, 3.9, 6.3], "ωB97M-V": [0.2, 3.8, 6.3], "spread": [3.0, 2.4, 2.0]}}, "loss_by_H₂": {"equation": "C₃H₉OSi* + H₂ → C₃H₁₀OSi + H*", "reaction_energy_with_the_by_product_in_the_gas_eV": {"r²SCAN+rVV10": 2.01, "rev-vdW-DF2": 1.84, "optB88-vdW": 2.13, "HSE06-D3(BJ)": 1.99, "ωB97M-V": 2.03, "spread": "0.29 eV (14%)"}, "vibrations": "calculated", "log10_rate_per_molecule_per_second": {"r²SCAN+rVV10": [-19.6, -15.1, -12.1], "rev-vdW-DF2": [-19.2, -14.9, -11.9], "optB88-vdW": [-20.4, -15.8, -12.7], "HSE06-D3(BJ)": [-19.1, -14.8, -11.8], "ωB97M-V": [-21.3, -16.5, -13.3], "spread": [2.2, 1.7, 1.5]}}}}, "precursor_on_a_full_layer": {"Ru(0001)": {"note": "These take the layer as given, though r²SCAN+rVV10 doesn't show it to stay at 150 or 250 or 350 °C.", "cell": "1.57 nm², with 163 atoms in the slab and its layer, 2×2 k-points and a cutoff of 540 eV", "not_searched": ["No attack on the inhibitor was searched, since none of the usual sorts suits it and this precursor."], "whole_molecule": {"held_by": "no bond or hydrogen bond, going by distances", "shortest_distances_Å": {"its O to an inhibitor's H": 2.4}, "height_of_its_Ru_above_the_undisturbed_layer's_highest_heavy_atom_Å": 2.3, "bader_charge_of_the_bound_molecule_e": -0.02, "binding_energy_eV": {"r²SCAN+rVV10": -0.45, "rev-vdW-DF2": -0.33, "optB88-vdW": -0.55, "spread": "0.22 eV (49%)"}, "vibrations": "estimated", "desorption": {"log10_rate_constant_per_second": {"r²SCAN+rVV10": ["at once", "at once", "at once"], "rev-vdW-DF2": ["at once", "at once", "at once"], "optB88-vdW": [12.3, "at once", "at once"]}}}, "notes_on_the_results": {"doubts": ["The whole precursor binds more strongly once it has entered between the inhibitors, which is listed as a reaction."]}}, "Al₂O₃": {"note": "These take the layer as given, though r²SCAN+rVV10 doesn't show it to stay at 150 or 250 or 350 °C.", "cell": "1.11 nm², with 147 atoms in the slab and its layer, 1×1 k-points and a cutoff of 540 eV", "not_searched": ["No attack on the inhibitor was searched, since none of the usual sorts suits it and this precursor."], "whole_molecule": {"held_by": "hydrogen bonding of its O to the face's H", "shortest_distances_Å": {"its O to the face's H": 1.97}, "height_of_its_Ru_above_the_undisturbed_layer's_highest_heavy_atom_Å": 1.2, "bader_charge_of_the_bound_molecule_e": -0.01, "binding_energy_eV": {"r²SCAN+rVV10": -0.67, "rev-vdW-DF2": -0.57, "optB88-vdW": -0.86, "HSE06-D3(BJ)": -0.7, "ωB97M-V": -0.71, "spread": "0.29 eV (43%)"}, "vibrations": "estimated", "desorption": {"log10_prefactor_per_second_at_250_C": 17.6, "log10_rate_constant_per_second": {"r²SCAN+rVV10": [10.9, 12.2, 13.1], "rev-vdW-DF2": [12.1, "at once", "at once"], "optB88-vdW": [8.6, 10.3, 11.5], "HSE06-D3(BJ)": [10.5, 11.9, 12.8], "ωB97M-V": [10.4, 11.8, 12.7], "spread": [3.5, null, null]}}}, "other_reactions": [{"equation": "O–H* + Ru(tmm)(CO)₃ → O–Ru(CO)₃(tmm·H)*", "r²SCAN+rVV10": {"reaction_energy_eV": 1.14}, "notes_on_the_results": {"doubts": ["At 250 °C its product mostly falls back."]}}]}}, "precursor_on_a_layer_with_one_molecule_missing": {"Ru(0001)": {"note": "These take the layer as given, though r²SCAN+rVV10 doesn't show it to stay at 150 or 250 or 350 °C.", "cell": "1.57 nm², with 142 atoms in the slab and its layer, 2×2 k-points and a cutoff of 540 eV", "not_searched": ["No further reaction was searched, since in the learned potential the precursor reacts freely with the face itself."], "whole_molecule": {"held_by": "bonding of its C to the face's Ru, bonding of its Ru to the face's Ru and bonding of its O to the face's Ru", "shortest_distances_Å": {"its Ru to the face's Ru": 2.62, "its C to the face's Ru": 1.95}, "height_of_its_Ru_above_the_undisturbed_layer's_highest_heavy_atom_Å": -2.3, "bader_charge_of_the_bound_molecule_e": -1.38, "binding_energy_eV": {"r²SCAN+rVV10": -3.9, "rev-vdW-DF2": -3.33, "optB88-vdW": -3.19, "spread": "0.71 eV (18%)"}, "vibrations": "estimated", "desorption": {"log10_prefactor_per_second_at_250_C": 19.0, "log10_rate_constant_per_second": {"r²SCAN+rVV10": [-27.3, -18.4, -12.4], "rev-vdW-DF2": [-20.4, -12.9, -7.8], "optB88-vdW": [-18.8, -11.6, -6.7], "spread": [8.5, 6.8, 5.7]}}}, "fastest_reaction_by_r²SCAN+rVV10_at_250_C": {"equation": "Ru(tmm)(CO)₃ → Ru(tmm)(CO)₂* + CO*", "doubts": ["Some of these results are doubtful; see the notes after them."], "sort": "scission of its Ru–CO bond", "reaction_energy_eV": {"r²SCAN+rVV10": -3.65, "rev-vdW-DF2": -2.98, "optB88-vdW": -2.99, "spread": "0.67 eV (18%)"}, "vibrations": "estimated", "notes_on_the_results": {"doubts": ["Its energy rises all the way to its products, with no transition state. By r²SCAN+rVV10 at 250 °C its product mostly falls back, so its rate rests on the assumed further step, and would be higher if that is quicker, as when its parts move apart on the metal or one of them desorbs."]}}}, "Al₂O₃": {"note": "These take the layer as given, though r²SCAN+rVV10 doesn't show it to stay at 150 or 250 or 350 °C.", "cell": "1.11 nm², with 135 atoms in the slab and its layer, 1×1 k-points and a cutoff of 540 eV", "not_searched": ["No attack on the inhibitor was searched, since none of the usual sorts suits it and this precursor."], "whole_molecule": {"held_by": "no bond or hydrogen bond, going by distances", "shortest_distances_Å": {"its H to the face's Al": 2.86}, "height_of_its_Ru_above_the_undisturbed_layer's_highest_heavy_atom_Å": -0.7, "bader_charge_of_the_bound_molecule_e": -0.01, "binding_energy_eV": {"r²SCAN+rVV10": -0.74, "rev-vdW-DF2": -0.59, "optB88-vdW": -0.95, "HSE06-D3(BJ)": -0.82, "ωB97M-V": -0.84, "spread": "0.36 eV (49%)"}, "vibrations": "estimated", "desorption": {"log10_prefactor_per_second_at_250_C": 17.6, "log10_rate_constant_per_second": {"r²SCAN+rVV10": [10.0, 11.5, 12.5], "rev-vdW-DF2": [11.8, 12.9, "at once"], "optB88-vdW": [7.5, 9.5, 10.7], "HSE06-D3(BJ)": [9.2, 10.8, 11.9], "ωB97M-V": [8.8, 10.5, 11.6], "spread": [4.3, 3.4, null]}}}, "fastest_reaction_by_r²SCAN+rVV10_at_250_C": {"equation": "O–H* + Ru(tmm)(CO)₃ → O–Ru(CO)₃(tmm·H)*", "doubts": ["Some of these results are doubtful; see the notes after them."], "sort": "addition of the face's O–H to its tmm ligand and its Ru", "lengths_at_its_top_Å": {"O–H, parting": 0.98, "H–C, forming": 2.24, "Ru–O, forming": 2.82}, "reaction_energy_eV": {"r²SCAN+rVV10": -0.51, "rev-vdW-DF2": -0.3, "optB88-vdW": -0.75, "HSE06-D3(BJ)": -0.47, "ωB97M-V": -0.68, "spread": "0.45 eV (88%)"}, "vibrations": "calculated and estimated", "log10_prefactor_per_second_at_250_C": 12.4, "notes_on_the_results": {"doubts": ["By r²SCAN+rVV10 at 250 °C its product mostly falls back, so its rate rests on the assumed further step, and would be higher if that is quicker.", "Other bonds changed too, or an inhibitor was pushed up, and the energies include that."]}}, "other_reactions": [{"equation": "Ru(tmm)(CO)₃ → Ru(tmm)(CO)₂* + CO", "r²SCAN+rVV10": {"reaction_energy_with_the_by_product_in_the_gas_eV": 1.01}}]}}, "comparison": {"about": "These are calculated steps on ideal slabs, and no forecast of whether or where a film grows, even where the methods agree. A rule that we built on such steps called 22 of 50 published cases of selective deposition rightly (44%), where always saying “no selectivity” gets 25. What follows comes from the same states as the rates above. The precursor's uptake is how often an empty site gains it for at least a second. Where the bound molecule stays that long, every collision is assumed to count, less any that a calculated saddle before that state turns back. Otherwise it's the collisions times the chance of its likeliest reaction that leaves its central atom there. It has a range where a product can fall back or carry that atom off, or where the whole molecule, if it ignored its neighbours, would fill most sites but leaves within a second, as the further step that uses that state up takes a second or no time. Where r²SCAN+rVV10 has a by-product leave within that second, its calculated exit is the further step, and gives no range. By our own criterion the inhibitor stays where a lone molecule takes the layer's form within 100 s at 100 Pa, and then can't return to the gas within a second. A form that loses an H to a metal, or an acidic one to a bare metallic nitride's N or a metal's adsorbed O (whose hop to the metal is assumed), stays instead unless it's over 0.2 eV uphill in free energy, with that H adsorbed or gone as H₂ at 0.1 Pa, and always where we lack the H's energy. The layer is then taken to be complete, unless heat removes one of its molecules, or takes one over the top of a scission on a metal (other than a β hydrogen's), within a second, which may only thin it, and the precursor then has no rate. Nor has it where a form that wouldn't last crosses such a top, or loses one of two fragments other than H, sooner than it returns to the gas. Otherwise, where no form stays the surface is taken to be clean, though a few molecules may still break there, and where only another form does, whose layer wasn't calculated, the precursor has no rate. A layer is full by our own cut-off on what a further molecule gains, and a missing molecule's site is as it was before the inhibitor came. Further bonds, cross-links and reactions of a molecule's leftover ligands are left out, and only a few sorts of loss were searched. A form that has given off a by-product is assumed not to return, though on a hydroxylated oxide it might, by taking a neighbouring OH's proton.", "the_inhibitor's_fate": {"Ru(0001)": {"note": "These leave out a possible way of decomposing, which wasn't searched.", "r²SCAN+rVV10": ["thins or decomposes", "thins or decomposes", "thins or decomposes"], "rev-vdW-DF2": ["thins or decomposes", "thins or decomposes", "thins or decomposes"], "optB88-vdW": ["thins or decomposes", "thins or decomposes", "thins or decomposes"]}, "Al₂O₃": {"r²SCAN+rVV10": ["thins or decomposes", "thins or decomposes", "thins or decomposes"], "rev-vdW-DF2": ["thins or decomposes", "thins or decomposes", "thins or decomposes"], "optB88-vdW": ["stays", "thins or decomposes", "thins or decomposes"], "HSE06-D3(BJ)": ["thins or decomposes", "thins or decomposes", "thins or decomposes"], "ωB97M-V": ["thins or decomposes", "thins or decomposes", "thins or decomposes"]}}, "log10_of_the_precursor's_uptake_on_Ru(0001)_over_that_on_Al₂O₃": {"without the inhibitor": {"r²SCAN+rVV10": ["8.6 to 10.9", "8.0 to 10.0", "7.6 to 10.6"], "rev-vdW-DF2": ["9.8 to 13.6", "9.0 to 12.2", "8.5 to 12.0"], "optB88-vdW": ["6.6 to 9.9", "6.4 to 9.1", "6.3 to 9.5"], "spread": [3.7, 3.1, 2.5]}}, "at_250_C": {"the inhibitor": "By r²SCAN+rVV10, on Ru(0001) the inhibitor thins or decomposes, and on Al₂O₃ it thins or decomposes. On Ru(0001) heat breaks up a better-held molecule of the layer in very roughly 10^-11 s (C₅H₁₄NSi* → CH₂* + C₄H₁₂NSi*, -0.7 eV), though its fragments may rejoin. What that leaves can differ from the calculated gap. On Ru(0001) H₂ removes a better-held molecule of the layer in about 10^-3 s (C₅H₁₄NSi* + H₂ → SiMe₃(NMe₂) + H*, +0.6 eV), which may only thin it, as it's crowded. What that leaves can differ from the calculated gap. On Al₂O₃ heat removes a better-held molecule of the layer in about 10^-4 s (C₃H₉OSi* + H* → C₃H₁₀OSi, +1.6 eV). What that leaves can differ from the calculated gap.", "without the inhibitor": "By r²SCAN+rVV10, on Ru(0001) the precursor binds by 4.2 eV and stays, and is assumed to be taken up at every collision, which is an upper limit, as any barrier on its way in is left out. On Ru(0001) its bound state already has a bond far longer than in the gas, and so is partly reacted. On Al₂O₃ the precursor is taken up by reacting (O–H* + Ru(tmm)(CO)₃ → O–Ru(CO)₃(tmm·H)* (one of its paths)), at about 10^-6 s⁻¹, or at about 10^-4 s⁻¹ if the product of another path (O–H* + Ru(tmm)(CO)₃ → O–Ru(CO)₃(tmm·H)* (one of its paths)), which can fall back, is used up at once. Its calculated uptake is at least tenfold faster on Ru(0001) by all 3 methods."}}, "run_times": {"about": "Measured hours of all the calculations that this pair draws on, most of which other records share. A card is a GPU.", "programs": ["dft", "dft", "PET-MAD-S 1.6.0", "simple-dftd3 1.7"], "r²SCAN+rVV10": {"core_hours": 1747.74, "card_hours": 0.16}, "rev-vdW-DF2": {"core_hours": 164.16}, "optB88-vdW": {"core_hours": 176.63}, "HSE06-D3(BJ)": {"core_hours": 19.49, "card_hours": 0.17}, "ωB97M-V": {"core_hours": 62.39, "card_hours": 0.29}, "searches, and other runs": {"core_hours": 772.49, "card_hours": 0.29}}}